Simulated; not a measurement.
{"material": "amorphous Zn₇₃W₁₄Ga₁₃ oxide", "family": "amorphous oxide semiconductors", "design": {"base": "Zn", "second": "Ga", "second_percent": 13, "third": "W", "third_percent": 14, "fourth": null, "fourth_percent": 0}, "nominal_atomic_percent": {"Ga": 5.54, "O": 57.36, "W": 5.97, "Zn": 31.13}, "method": "One cell of this glass, which learned potentials quenched from the melt and DFT then relaxed. One cell's values scatter about the glass's. Springs kept the hot anions from pairing. So fast a quench leaves more disorder than a real glass has, and the composition may really crystallise or unmix. VASP then calculated the cells in r²SCAN+rVV10 at one k-point, without spin. A cell counts as relaxed if no force is over 0.15 eV/Å. A learned potential proposes how the ions follow a strain or a field, and directions in which it slides are pinned. That can leave one cell's modulus a fifth too high. The moduli are Voigt's averages, an upper bound. Neighbours are counted within 1.32 times the cation's usual distance to its three nearest anions, and their means are over the cations. The mean bond length averages each kind of bond's median. The formation energy is from the elements' crystals and molecules, whose runs had their own cutoff and k-meshes, with no correction. The electrons' responses are plain r²SCAN's. The spectrum is of independent electrons on a finer mesh, with the empty bands raised by HSE06's shift. Tauc's line is fitted where α is 30,000 to 200,000 per cm, and no gap is given where it ends well below the cells' lowest transitions. The index is at 633 nm, from ε∞ in a finite field, with that spectrum's dispersion.", "check_against_measurements": {"summary": "Against measurements on dense films and bulk glasses of oxides and oxynitrides, this method's mean error, and its root-mean-square error in a change, were: density 1% low and 5% (45 cases); Young's modulus 18% low and 21% (29 cases); index 1% high and 3% (34 cases); dielectric constant κ 3% low and 37% (76 cases); Tauc gap 13% low and 23% (31 cases, and 1 with no value). Over amorphous materials of all sorts, they were 1% high and 2% for 50 bond lengths, and 1% high and 13% for 53 coordination numbers. No formation energy or thermal conductivity was compared.", "properties": {"density": {"bar": "met", "least_change_taken_as_resolved": "12%"}, "Young's modulus": {"bar": "missed, with an error in a change of 21% (23% among films), against a bar of 11% and 64% for predicting no change", "least_change_taken_as_resolved": "26%"}, "refractive index": {"bar": "missed, with an error in a change of 4.1% among films, against a bar of 3.5% and 19% for predicting no change", "least_change_taken_as_resolved": "7%"}, "dielectric constant κ": {"bar": "missed, with an error in a change of 37% (45% among films), against a bar of 15% and 90% for predicting no change", "least_change_taken_as_resolved": "57%"}, "mean bond length": {"bar": "missed, with an error in a change of 2.7% among films, against a bar of 2% and 22% for predicting no change", "least_change_taken_as_resolved": "4%"}, "mean coordination number": {"bar": "missed, with an error in a change of 13% (15% among films), against a bar of 10% and 69% for predicting no change", "least_change_taken_as_resolved": "17%"}}}, "atoms_in_the_cell": {"Ga": 6, "O": 59, "W": 6, "Zn": 32}, "density_g_per_cm3": 5.92, "youngs_modulus_gpa": 89.027, "mean_coordination": 4.409, "mean_bond_length_angstrom": 1.953, "formation_energy_ev_per_atom": -1.783, "bulk_modulus_gpa": 89.209, "shear_modulus_gpa": 33.376, "failures": [], "structure_from_the_learned_potential": {"cubic_cell_side_angstrom": 10.903, "positions_angstrom": {"Ga": [[2.32, 10.791, 3.384], [8.441, 10.181, 10.278], [0.64, 7.613, 7.386], [4.959, 8.772, 2.492], [3.591, 6.94, 6.346], [0.644, 10.186, 9.159]], "O": [[0.135, 7.595, 3.558], [10.78, 3.007, 9.359], [5.281, 9.65, 9.612], [7.238, 1.105, 3.039], [8.261, 6.921, 3.073], [5.832, 9.872, 1.267], [10.618, 7.034, 8.881], [10.068, 7.624, 6.21], [8.021, 4.142, 3.063], [3.55, 8.642, 5.584], [5.836, 5.471, 4.136], [2.568, 3.448, 8.556], [1.803, 2.819, 0.87], [7.194, 0.601, 10.704], [6.001, 3.926, 8.954], [3.548, 0.827, 6.805], [2.635, 4.942, 2.199], [3.721, 5.5, 10.155], [0.436, 5.123, 10.876], [1.076, 9.392, 7.55], [6.041, 10.09, 6.912], [4.208, 3.058, 3.878], [4.067, 0.284, 4.058], [5.148, 6.968, 2.077], [9.853, 2.122, 1.777], [2.791, 6.315, 4.599], [8.482, 5.252, 8.89], [6.682, 5.242, 1.063], [1.698, 0.713, 9.479], [6.255, 7.106, 9.879], [7.816, 9.143, 8.9], [8.319, 2.517, 7.929], [1.234, 10.711, 1.805], [0.306, 1.627, 7.116], [8.168, 3.209, 10.849], [9.077, 10.661, 6.176], [3.123, 9.012, 2.672], [4.712, 5.34, 6.616], [1.518, 7.177, 1.078], [0.044, 4.86, 3.953], [9.86, 0.005, 9.343], [9.433, 2.383, 4.919], [10.882, 4.614, 7.179], [1.344, 9.989, 4.795], [4.967, 1.28, 9.278], [4.539, 7.66, 7.848], [8.945, 9.842, 1.115], [7.161, 7.547, 7.111], [8.288, 5.305, 5.836], [6.214, 9.089, 3.802], [1.951, 6.433, 7.034], [6.283, 2.489, 6.038], [3.546, 10.659, 0.35], [5.196, 1.741, 1.191], [0.919, 8.804, 10.341], [9.628, 7.219, 0.666], [1.883, 3.281, 5.989], [1.686, 1.673, 3.783], [9.394, 10.078, 3.565]], "W": [[0.843, 3.243, 7.876], [5.246, 0.384, 0.01], [0.195, 6.932, 10.691], [7.085, 5.604, 2.738], [6.003, 8.344, 8.66], [7.73, 3.697, 9.197]], "Zn": [[7.886, 9.389, 6.844], [5.12, 6.213, 0.256], [4.007, 5.818, 3.192], [3.214, 1.919, 5.229], [0.426, 2.089, 5.168], [9.75, 6.289, 4.684], [5.11, 9.804, 5.218], [8.914, 6.465, 7.45], [2.057, 8.155, 4.165], [5.608, 1.051, 7.204], [7.85, 1.881, 1.339], [8.063, 3.355, 5.966], [9.846, 3.397, 3.281], [5.086, 3.84, 5.385], [2.471, 4.551, 0.241], [5.335, 1.554, 3.217], [10.788, 3.096, 0.367], [2.518, 10.11, 6.445], [10.265, 0.199, 2.074], [9.468, 0.909, 7.691], [2.013, 1.011, 0.435], [4.215, 4.797, 8.476], [9.646, 8.35, 2.376], [8.479, 0.72, 4.538], [3.162, 1.478, 8.581], [7.428, 10.044, 2.539], [2.495, 3.106, 2.745], [10.395, 9.407, 5.141], [1.095, 6.039, 2.713], [6.501, 6.099, 6.031], [1.465, 5.093, 5.492], [2.172, 9.113, 0.934]]}}, "structure_relaxed_by_dft": {"cubic_cell_side_angstrom": 10.853, "positions_angstrom": {"Ga": [[2.319, 10.728, 3.347], [8.402, 10.124, 10.24], [0.631, 7.58, 7.338], [4.954, 8.716, 2.51], [3.576, 6.907, 6.323], [0.637, 10.148, 9.1]], "O": [[0.147, 7.561, 3.529], [10.708, 2.997, 9.303], [5.282, 9.619, 9.594], [7.191, 1.101, 3.04], [8.238, 6.887, 3.054], [5.819, 9.83, 1.287], [10.524, 6.993, 8.81], [10.012, 7.609, 6.159], [7.975, 4.105, 3.034], [3.54, 8.608, 5.56], [5.817, 5.43, 4.12], [2.552, 3.458, 8.527], [1.784, 2.798, 0.852], [7.165, 0.61, 10.66], [5.94, 3.913, 8.956], [3.558, 0.833, 6.772], [2.627, 4.919, 2.16], [3.674, 5.526, 10.095], [0.413, 5.08, 10.819], [1.055, 9.365, 7.48], [6.021, 10.033, 6.915], [4.179, 3.07, 3.848], [4.057, 0.284, 4.029], [5.175, 6.911, 2.088], [9.817, 2.102, 1.791], [2.782, 6.278, 4.576], [8.428, 5.241, 8.876], [6.669, 5.204, 1.018], [1.701, 0.719, 9.409], [6.255, 7.074, 9.839], [7.808, 9.088, 8.849], [8.246, 2.516, 7.905], [1.221, 10.63, 1.778], [0.307, 1.603, 7.08], [8.159, 3.197, 10.837], [9.026, 10.632, 6.166], [3.115, 8.946, 2.662], [4.699, 5.315, 6.584], [1.489, 7.143, 1.058], [0.052, 4.839, 3.925], [9.819, 0.041, 9.333], [9.398, 2.374, 4.907], [10.797, 4.587, 7.107], [1.338, 9.954, 4.769], [4.968, 1.29, 9.234], [4.496, 7.631, 7.838], [8.915, 9.78, 1.122], [7.116, 7.509, 7.068], [8.259, 5.286, 5.807], [6.213, 9.019, 3.831], [1.938, 6.383, 7.017], [6.266, 2.45, 5.989], [3.523, 10.582, 0.355], [5.136, 1.761, 1.185], [0.911, 8.739, 10.255], [9.535, 7.167, 0.644], [1.887, 3.257, 5.974], [1.675, 1.66, 3.746], [9.337, 10.039, 3.569]], "W": [[0.832, 3.233, 7.826], [5.223, 0.383, 0.021], [0.162, 6.888, 10.621], [7.048, 5.58, 2.701], [5.984, 8.311, 8.615], [7.676, 3.688, 9.193]], "Zn": [[7.859, 9.321, 6.79], [5.095, 6.183, 0.247], [3.999, 5.743, 3.184], [3.203, 1.912, 5.199], [0.428, 2.036, 5.143], [9.698, 6.277, 4.645], [5.097, 9.781, 5.217], [8.875, 6.428, 7.424], [2.044, 8.109, 4.155], [5.609, 1.051, 7.211], [7.814, 1.889, 1.367], [8.04, 3.346, 5.946], [9.807, 3.385, 3.271], [5.078, 3.819, 5.365], [2.455, 4.51, 0.199], [5.307, 1.572, 3.197], [10.704, 3.083, 0.362], [2.517, 10.085, 6.415], [10.223, 0.195, 2.086], [9.406, 0.928, 7.678], [1.994, 0.994, 0.42], [4.186, 4.803, 8.433], [9.619, 8.308, 2.352], [8.407, 0.735, 4.542], [3.171, 1.503, 8.544], [7.411, 9.982, 2.556], [2.471, 3.091, 2.711], [10.347, 9.399, 5.144], [1.092, 6.007, 2.671], [6.475, 6.087, 5.967], [1.452, 5.058, 5.449], [2.177, 9.045, 0.905]]}}, "run_times": ["melt and quench on the learned potential PET-MAD-S 1.6 (with VASP's single points, to correct its pressure), 6 runs (102 to 103 atoms): 2,818 to 7,136 s each on 16 vCPUs (AMD EPYC).", "r²SCAN+rVV10 relaxation in VASP, 6 runs (102 to 103 atoms): 817 to 3,312 s each on 16 vCPUs (AMD EPYC, Intel Xeon).", "r²SCAN response to a field in VASP, 4 runs (103 atoms): 2,917 to 4,949 s each on 16 vCPUs (AMD EPYC).", "r²SCAN+rVV10 force constants in VASP, 4 runs (103 atoms): 1,225 to 1,878 s each on 16 vCPUs (AMD EPYC, Intel Xeon).", "r²SCAN+rVV10 elastic constants in VASP, 6 runs (102 to 103 atoms): 1,935 to 3,214 s each on 16 vCPUs (AMD EPYC, Intel Xeon).", "HSE06 levels in VASP, 4 runs (103 atoms): 319 to 538 s each on 16 vCPUs (AMD EPYC, Intel Xeon).", "r²SCAN optical spectrum in VASP, 4 runs (103 atoms): 1,512 to 3,069 s each on 16 vCPUs (AMD EPYC, Intel Xeon)."]}